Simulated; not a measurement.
{"formula": "Ca2PbMgTe4", "space_group": "P2/m", "property": "relaxed structure and formation energy", "method": {"name": "r²SCAN+rVV10", "program": "dft"}, "notes": ["A learned potential took the relaxation's first steps, and DFT finished it. No distortion of lower symmetry was looked for, except any that an order of spins or orbitals brings, so the crystal may be unstable against one.", "The values with spin–orbit coupling rest on a further run, with no atom moved. All the others leave it out. In our tests on four compounds of Pb, formation energies lay 0.12 eV per atom below measured enthalpies on average without the coupling, and 0.03 below with it.", "The hull is built from a list of measured and predicted phases of these elements, in the same method. Most of those were relaxed by a learned potential and then loosely by DFT, which in a few left the potential's cell as it was.", "Without spin–orbit coupling, which lowers free atoms of Tl, Pb, Bi and Po, the cohesive energy is too high.", "A label such as Ca1 counts that element's sites, in the structure's order.", "Through its 6 Te, Ca1 shares edges with 6 Ca, 4 Pb and 2 Mg, and corners with 6 Mg. Through its 6 Te, Ca2 shares edges with 6 Ca, 2 Pb and 4 Mg, and corners with 6 Pb. Through its 6 Te, Pb shares edges with 6 Ca, 2 Pb and 4 Mg, and corners with 6 Ca. Through its 6 Te, Mg shares edges with 6 Ca, 4 Pb and 2 Mg, and corners with 6 Ca.", "Our list of phases has no other structure of this formula, so none was compared.", "With spin–orbit coupling a gap in r²SCAN+rVV10 is usually too narrow, so it needn't be nearer the real one than the gap without."], "caution": "Some of these results are doubtful; see the notes after them.", "values": {"formation_energy_eV_per_atom": -1.291, "energy_above_hull_meV_per_atom": 52, "cohesive_energy_eV_per_atom": 3.71, "band_gap_eV": 1.99, "gap_is_direct": false, "least_direct_gap_eV": 2.43, "density_g_per_cm3": 5.45, "volume_Å3_per_atom": 31.3, "magnetic_order": "none", "formation_energy_with_spin_orbit_eV_per_atom": -1.258, "band_gap_with_spin_orbit_eV": 1.86, "least_direct_gap_with_spin_orbit_eV": 1.92, "dimensions_of_bonding": 3, "is_polar": false, "nearest_neighbours_Å": {"Mg–Te": 3.06, "Ca–Te": 3.12, "Pb–Te": 3.18}, "neighbours": {"Ca1": "6 Te at 3.24 Å [CaTe₆ octahedron, angles 87 to 93°]", "Ca2": "6 Te at 3.12 Å [CaTe₆ octahedron, angles 87 to 93°]", "Pb": "6 Te (2 at 3.18 and 4 at 3.19 Å) [PbTe₆ octahedron, angles 87 to 93°]", "Mg": "6 Te (2 at 3.06 and 4 at 3.07 Å) [MgTe₆ octahedron]", "Te1": "1 Mg at 3.06 Å, 3 Ca (2 at 3.12 and 1 at 3.24 Å) and 2 Pb at 3.19 Å", "Te2": "2 Mg at 3.07 Å, 3 Ca (1 at 3.12 and 2 at 3.24 Å) and 1 Pb at 3.18 Å"}, "lowest_mixture_of_other_formulas": [{"formula": "CaTe", "space_group": "Fm-3m", "share_of_atoms": 0.5, "formation_energy_eV_per_atom": -1.927, "structure_is_from": "the Materials Project"}, {"formula": "MgTe", "space_group": "P6_3mc", "share_of_atoms": 0.25, "formation_energy_eV_per_atom": -1.029, "structure_is_from": "the Materials Project"}, {"formula": "PbTe", "space_group": "Fm-3m", "share_of_atoms": 0.25, "formation_energy_eV_per_atom": -0.489, "structure_is_from": "the Materials Project"}], "energy_above_that_mixture_meV_per_atom": 52}, "structure": {"cell": {"a": 7.719, "b": 4.45, "c": 7.726, "beta": 109.33}, "sites": [["Ca", "1a", 0, 0, 0], ["Ca", "1f", 0, 0.5, 0.5], ["Pb", "1e", 0.5, 0.5, 0], ["Mg", "1g", 0.5, 0, 0.5], ["Te", "2m", 0.2515, 0, 0.7379], ["Te", "2n", 0.2605, 0.5, 0.2654]], "relaxed_in": "r²SCAN+rVV10", "before_relaxation": {"source": "a calculated one from the Alexandria database", "space_group": "P2/m", "cell": {"a": 7.788, "b": 4.482, "c": 7.797, "beta": 109.42}, "sites": [["Ca", "1a", 0, 0, 0], ["Ca", "1f", 0, 0.5, 0.5], ["Pb", "1e", 0.5, 0.5, 0], ["Mg", "1g", 0.5, 0, 0.5], ["Te", "2m", 0.2508, 0, 0.737], ["Te", "2n", 0.261, 0.5, 0.2661]]}}, "notes_on_the_results": {"notes": ["The formation energy is relative to fcc Ca, fcc Pb, hcp Mg and trigonal Te.", "No moments survive from a start with parallel spins.", "The band gap is indirect, from the zone-boundary point k = (0, 0, 0.5) to the zone-boundary point k = (0.5, 0.5, −0.5). The least direct gap lies at the zone-boundary point k = (0, 0, 0.5). Here k is in the reciprocal axes of the conventional cell.", "Spin–orbit coupling narrows the gap in r²SCAN+rVV10 little, if at all. In our tests on such compounds of Pb, Bi or Po, that gap was typically 20 to 30% narrower than HSE06's, which may itself be too wide."], "on_the_method": {"known_error": "On compounds with a large volume per atom in our tests, it missed measured formation enthalpies by 0.06 eV per atom and volumes by 1.7% on average. Its competing phases and elements may have used any of our builds. Put on one zero, their energies agreed within 0.13 meV per atom in nine of ten, but about one magnetic run in fifty ended in another state."}}, "run_times": {"relaxation_and_ground_state": ["The learned potential PET-MAD, first guess at the structure, which DFT may not use (8 atoms): 10 s on 4 vCPUs (AMD EPYC).", "r²SCAN+rVV10 single point, 3 runs (8 atoms): from 8 s (32 k-points) to 21 s (36 k-points, spin-polarised) on 4 vCPUs (Intel Xeon), summing to 48 s.", "r²SCAN+rVV10 relaxation (8 atoms, 36 k-points, 4 steps): 12 s on 4 vCPUs (Intel Xeon).", "r²SCAN+rVV10 single point with band energies (8 atoms, 36 k-points, bands at 95 k-points): 12 s on 16 vCPUs (Intel Xeon).", "r²SCAN+rVV10 single point with band energies (8 atoms, 36 k-points, bands at 19 k-points): 13 s on 4 vCPUs (Intel Xeon).", "r²SCAN+rVV10+SOC single point with band energies, 2 runs (8 atoms, 32 k-points): 10 s (with a search for the band edges over many further k-points) and 11 s (bands at 12 k-points) on 16 vCPUs (Intel Xeon).", "Together these used 14 vCPU-minutes."]}}